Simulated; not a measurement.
{"formula": "Pd4In3Ga4", "space_group": "Immm", "property": "plasma frequency and Fermi velocity", "method": {"name": "r²SCAN", "program": "The DFT code and BoltzTraP2 26.3.1", "known_error": "In our tests on 28 metals, its plasma frequencies missed the measured ones by 13% in the median and were mostly too high, most of all in the magnets Fe and FeSn, at 1.7 and 2.6 times the measured."}, "notes": ["BoltzTraP2 interpolated the bands from 1258 irreducible k-points. The sums over the Fermi surface are at 300 K, without spin–orbit coupling. The plasma frequency is Drude's, unscreened. All electrons are taken to have one mean free path λ, which isn't calculated. Correlations that make electrons heavier are left out."], "structure": {"cell": {"a": 3.193, "b": 8.313, "c": 14.722}, "sites": [["Pd", "4g", 0, 0.2316, 0], ["Pd", "4i", 0, 0, 0.2483], ["In", "2c", 0.5, 0.5, 0], ["In", "4j", 0.5, 0, 0.0982], ["Ga", "8l", 0, 0.302, 0.1731]], "relaxed_in": "r²SCAN", "starting_structure": "a calculated one from the Alexandria database"}, "values": {"plasma_frequency_eV": 5.64, "rms_fermi_velocity_1e5_m_per_s": 8.12, "resistivity_times_mean_free_path_1e-16_ohm_m2": 13.7, "lowest_plasma_frequency_eV": 5.2, "highest_plasma_frequency_eV": 6.04, "resistivity_times_mean_free_path_along_best_axis_1e-16_ohm_m2": 12.9, "resistivity_times_mean_free_path_along_worst_axis_1e-16_ohm_m2": 14.5}, "ground_state": {"method": "r²SCAN", "program": "dft", "energy_above_hull_meV_per_atom": 111, "magnetic_order": "none"}, "notes_on_the_results": {"notes": ["The plasma frequency is 6.04 eV along b, 5.65 along c and 5.20 along a, with a root mean square of 5.64. On their own k-mesh, these sums have 0.33 states per eV and atom at the Fermi level.", "The resistivity times λ is 12.9 × 10⁻¹⁶ Ω m² along b, 13.9 along a and 14.5 along c, with a harmonic mean of 13.7."]}, "run_times": {"this_property": ["r²SCAN single point with band energies, 7 runs (11 atoms, 225 k-points): from 10 s (bands at 96 k-points) to 50 s (bands at 1,258 k-points) on 16 vCPUs (Intel Xeon), summing to 3.0 min.", "BoltzTraP2, band interpolation and Boltzmann transport, 4 runs (11 atoms, 6 bands): from 14 s (96 irreducible k-points) to 22 s (1,258 irreducible k-points) on 4 vCPUs (Intel Xeon), summing to 69 s.", "Together these used 52 vCPU-minutes."]}}